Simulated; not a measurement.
{"formula": "In8SnBi6", "space_group": "R-3", "property": "electric field gradients and quadrupole couplings", "method": {"name": "r²SCAN+rVV10", "program": "dft", "known_error": "In our tests on 74 crystals, 83 quadrupole couplings of various elements lay typically 10% from the measured ones, and within 25% four times in five, though small ones can be far off."}, "notes": ["The gradients are for atoms at rest. Vzz is the tensor's principal value of largest size. A coupling is the size of eQVzz/h, for the isotope's tabulated quadrupole moment Q (Stone, IAEA, INDC(NDS)-0833, 2021, and for Bi arXiv:2503.19488). A site's number counts its element's sites in the structure's order. The gradients are calculated with harder PAW data than usual, which can change the gradients at elements other than Bi by about a tenth.", "Spin–orbit coupling is left out, which can move the gradients at and beside In, Sn and Bi. In our tests it moved some heavy elements' by next to nothing, and Bi's in Bi₂Se₃ by over half."], "caution": "Some of these results are doubtful; see the notes after them.", "values": {"sites": {"In1": {"Vzz_1e21_V_per_m2": 4.42, "asymmetry": 0.0, "isotope": "115In", "quadrupole_coupling_size_MHz": 82.6, "highest_NQR_line_MHz": 13.8}, "In2": {"Vzz_1e21_V_per_m2": 1.38, "asymmetry": 0.29, "isotope": "115In", "quadrupole_coupling_size_MHz": 25.8, "highest_NQR_line_MHz": 4.28}, "Sn": {"Vzz_1e21_V_per_m2": 4.37, "asymmetry": 0.0}, "Bi": {"Vzz_1e21_V_per_m2": 32.8, "asymmetry": 0.13, "Vzz_axis": "towards a neighbouring In", "isotope": "209Bi", "quadrupole_coupling_size_MHz": 335, "highest_NQR_line_MHz": 55.7}}}, "structure": {"cell": {"a": 8.039, "c": 25.135}, "sites": [["In", "6c", 0, 0, 0.3338], ["In", "18f", 0.0006, 0.3343, 0.2017], ["Sn", "3a", 0, 0, 0], ["Bi", "18f", -0.0013, 0.3307, 0.0687]], "relaxed_in": "r²SCAN+rVV10", "starting_structure": "a calculated one from the Alexandria database"}, "ground_state": {"method": "r²SCAN+rVV10", "program": "dft", "energy_above_hull_meV_per_atom": 78, "magnetic_order": "none"}, "notes_on_the_results": {"notes": ["Among the atoms of Bi, Vzz lies along 3 different directions.", "By Löwdin's projections, Bi's p orbital along the axis of Vzz holds 0.97 electrons, and the two across it 1.10 each on average. These counts move charge from anions to cations, so they compare only between sites with like neighbours, and to about 0.03 electron. In our tests an imbalance of under 0.2 electron followed the gradient poorly.", "At In1, In2 and Sn, a coarser mesh of k-points may change the gradient by up to a quarter, or by 0.04 × 10²¹ V/m² where it is small."]}, "run_times": {"this_property": ["r²SCAN+rVV10 single point with electric field gradients, 2 runs (15 atoms, 800 eV cutoff): 50 s (200 k-points) and 2.1 min (448 k-points) on 16 vCPUs (Intel Xeon).", "r²SCAN+rVV10 single point (15 atoms, 200 k-points): 29 s on 16 vCPUs (Intel Xeon).", "Together these used 54 vCPU-minutes."]}}